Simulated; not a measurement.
{"formula": "Yb2ZnOsO6", "space_group": "C2/m", "property": "Bader charges", "method": {"name": "r²SCAN, with Bader's analysis of the density", "program": "our DFT code", "known_error": "In our tests on over 100 crystals, our DFT code's and VASP's mean charges of an element differed by 0.01 e in the median, and by about 0.3 e at most, in perchlorates, where our DFT code's match a calculation with all the electrons."}, "notes": ["A Bader charge is not an oxidation state: in a salt it's usually smaller, and in an alloy it also counts how the atoms share the space.", "Our own script averages the atoms' charges, and gives any maximum of the density on a bond between two like atoms of a non-metal or metalloid to those atoms.", "Electrons between the atoms, as in an electride, count as an atom's unless the density has a maximum there.", "The values leave out spin–orbit coupling.", "The remaining notes are on the crystal's structure and ground state.", "r²SCAN binds trivalent Yb too weakly, by about 0.6 eV for each Yb atom beyond its usual error, and divalent YbCl₂ by 0.4, in our tests against measurement. It also puts Yb's filled 4f levels too high, which narrows the gap of a compound of divalent Yb or closes it.", "The magnetic orders were compared without spin–orbit coupling, which is strong on Os, and can change which is lowest.", "r²SCAN can give a metal moments that are too large, or that the real one lacks, and can choose the wrong order."], "caution": "The crystal's structure or ground state is in some doubt; see the notes after the results.", "values": {"mean_charges_e": {"Yb": 1.96, "Zn": 1.39, "Os": 2.23, "O": -1.26}, "mean_basin_volumes_Å3": {"Yb": 13.3, "Zn": 8.4, "Os": 10.7, "O": 11.9}}, "structure": {"cell": {"a": 9.558, "b": 5.425, "c": 5.461, "beta": 124.24}, "sites": [["Yb", "4i", 0.249, 0, 0.7216], ["Zn", "2a", 0, 0, 0], ["Os", "2d", 0, 0.5, 0.5], ["O", "4i", 0.2646, 0, 0.1465], ["O", "8j", 0.0687, 0.2521, 0.3244]], "relaxed_in": "r²SCAN", "starting_structure": "a calculated one from the Alexandria database"}, "ground_state": {"method": "r²SCAN", "program": "our DFT code", "energy_above_hull_meV_per_atom": 81, "magnetic_order": "antiferromagnetic"}, "notes_on_the_results": {"notes": ["The remaining notes are on the crystal's structure and ground state.", "In its magnetic order, a distortion strains the crystal by up to 0.3% and shifts atoms by up to 0.01 Å, which is averaged out in the structure that is given.", "With an open 4f shell on Yb, the crystal may really have a gap: in our tests r²SCAN left none in NaYbS₂, to which HSE06 gave 2.2 eV."]}, "run_times": {"this_property": ["Our DFT code, r²SCAN single point with Bader charges (20 atoms, 432 k-points, spin-polarised): 5.0 min on 16 vCPUs (Intel Xeon)."]}}